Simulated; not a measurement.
{"formula": "Cu2VO3(AsO4)", "space_group": "Cm", "property": "relaxed structure and formation energy", "method": {"name": "r²SCAN", "program": "dft", "known_error": "On oxides and halides in our tests, it missed measured formation enthalpies by 0.07 eV per atom and volumes by 1% on average. Its competing phases and elements may have used any of our builds. Put on one zero, their energies agreed within 0.13 meV per atom in nine of ten, but about one magnetic run in fifty ended in another state."}, "notes": ["The hull is built from a list of measured and predicted phases of these elements, in the same method. Most of those were relaxed by a learned potential and then loosely by DFT, which in a few left the potential's cell as it was.", "In our tests the cohesive energies of 22 transition metals missed by 0.4 eV per atom on average, and a compound carries its elements' errors in proportion.", "A label such as O1 counts that element's sites, in the structure's order.", "The formation energy is relative to fcc Cu, bcc V, black As (not its usual form) and O₂ molecules.", "Our list of phases has no other structure of this formula, so none was compared.", "Its gap is called direct or indirect in the zone of the magnetic cell, which is twice as large as the crystal's primitive cell and folds its bands.", "r²SCAN can choose the wrong magnetic order, or give one to a crystal that really has none."], "caution": "Some of these results are doubtful; see the notes after them.", "structure": {"cell": {"a": 7.316, "b": 8.199, "c": 4.986, "beta": 111.84}, "sites": [["Cu", "4b", 0, 0.184, 0], ["V", "2a", 0.3165, 0, 0.5581], ["As", "2a", 0.7281, 0, 0.3752], ["O", "2a", 0.1005, 0, 0.2468], ["O", "2a", 0.5118, 0, 0.4332], ["O", "2a", 0.9092, 0, 0.7094], ["O", "4b", 0.2277, 0.3289, 0.1892], ["O", "4b", 0.3279, 0.1642, 0.7586]], "relaxed_in": "r²SCAN", "before_relaxation": {"source": "a calculated one from the Open Quantum Materials Database", "space_group": "Cm", "cell": {"a": 6.493, "b": 8.306, "c": 4.911, "beta": 105.66}, "sites": [["Cu", "4b", 0, 0.1826, 0], ["V", "2a", 0.2807, 0, 0.5832], ["As", "2a", 0.7521, 0, 0.3799], ["O", "2a", 0.1287, 0, 0.2199], ["O", "2a", 0.5472, 0, 0.5324], ["O", "2a", 0.9705, 0, 0.6738], ["O", "4b", 0.2463, 0.33, 0.1838], ["O", "4b", 0.3093, 0.176, 0.7665]]}}, "values": {"formation_energy_eV_per_atom": -1.495, "energy_above_hull_meV_per_atom": 10, "cohesive_energy_eV_per_atom": 4.7, "band_gap_eV": 1.33, "gap_is_direct": false, "least_direct_gap_eV": 1.37, "density_g_per_cm3": 4.37, "volume_Å3_per_atom": 12.62, "magnetic_order": "antiferromagnetic", "kind_of_order_is_decided_in_this_method": true, "net_moment_μB_per_formula_unit": 0.0, "dimensions_of_bonding": 3, "is_polar": true, "nearest_neighbours_Å": {"V–O": 1.66, "As–O": 1.68, "Cu–O": 1.86}, "neighbours": {"Cu": "5 O (4 at 1.86 to 2.03 and 1 at 2.50 Å) [distorted CuO₅ trigonal bipyramid]", "V": "4 O (2 at 1.66 and 2 at 1.76 Å) [VO₄ tetrahedron]", "As": "4 O (2 at 1.68, 1 at 1.70 and 1 at 1.71 Å) [AsO₄ tetrahedron, angles 105 to 113°]", "O1": "1 V at 1.76 Å and 2 Cu at 1.91 Å", "O2": "1 As at 1.71 Å and 1 V at 1.76 Å (As–O–V 170°)", "O3": "1 As at 1.70 Å and 2 Cu at 2.03 Å", "O4": "1 As at 1.68 Å and 2 Cu at 1.98 and 2.50 Å", "O5": "1 V at 1.66 Å and 1 Cu at 1.86 Å (V–O–Cu 143°)"}, "shortest_distances_of_other_pairs_Å": {"Cu–Cu": 3.02, "Cu–V": 3.25}, "lowest_mixture_of_other_formulas": [{"formula": "Cu3(AsO4)2", "space_group": "P-1", "share_of_atoms": 0.591, "formation_energy_eV_per_atom": -1.077, "structure_is_from": "the Materials Project"}, {"formula": "CuV2O6", "space_group": "P-1", "share_of_atoms": 0.409, "formation_energy_eV_per_atom": -2.122, "structure_is_from": "the Materials Project"}], "energy_above_that_mixture_meV_per_atom": 10}, "notes_on_the_results": {"notes": ["DFT reaches this structure both by itself and after a learned potential has taken the relaxation's first steps. Its relaxation looked for no distortion of lower symmetry, except any that an order of spins or orbitals brings. A separate calculation of its harmonic phonons, in the same method, gave an imaginary mode. That may mean that the crystal would distort at 0 K, but in a metal or a magnet it can also be only an error of that calculation. These values are for the structure as given.", "The crystal's relaxation moved far from the starting structure.", "Through its 5 O, Cu shares an edge with 1 Cu, and corners with 2 Cu (Cu–O–Cu 116°), 2 V and 3 As. Through its 4 O, V shares corners with 4 Cu and 1 As. Through its 4 O, As shares corners with 6 Cu and 1 V.", "Without a U, the gap in r²SCAN of a compound with moments on an open d shell can be several times too narrow."]}, "run_times": {"relaxation_and_ground_state": ["The learned potential PET-OMat, first guess at the structure, which DFT may not use (11 atoms): 13 s on 4 vCPUs (AMD EPYC).", "r²SCAN single point, 9 runs: from 6 s (11 atoms, 80 k-points, light settings) to 28 s (22 atoms, 40 k-points, spin-polarised, light settings) on 4 vCPUs (AMD EPYC), summing to 2.2 min.", "r²SCAN single point, 16 runs (spin-polarised): from 7 s (11 atoms, 250 k-points, light settings) to 39 s (22 atoms, 144 k-points) on 16 vCPUs (AMD EPYC), summing to 4.0 min.", "r²SCAN relaxation, 8 runs (spin-polarised): from 8 s (11 atoms, 80 k-points, 2 steps) to 30 s (11 atoms, 144 k-points, 11 steps) on 16 vCPUs (AMD EPYC), summing to 2.5 min.", "r²SCAN single point with band energies, 3 runs (22 atoms, 144 k-points, spin-polarised): from 42 s (bands at 47 k-points) to 63 s (bands at 86 k-points) on 16 vCPUs (AMD EPYC), summing to 2.5 min.", "Together these used 2.6 vCPU-hours."]}}